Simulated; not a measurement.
{"molecule": "Te(vinyl)Cl", "what": "The cross section and rate for the ionisation of chloro(vinyl)tellurium by electrons, with its polarisability, in the gas", "formula": "C2H3ClTe", "ligands": {"vinyl": "vinyl"}, "about": "Each species is calculated as one molecule in vacuum, in its lowest form found. Molecules are chosen to fill series, and some have never been made.", "series": ["The ions of M(vinyl)Cl, in the gas", "The ions of TeClX, in the gas", "The ions of Te(vinyl)X, in the gas", "The ions of Te(vinyl)₂₋ₙClₙ, in the gas"], "method": {"structure": "The lowest form found of the neutral, a singlet, from starts that the learned potential OrbMol-v2 proposed. It was relaxed in ωB97X-D3(BJ), in PySCF.", "cross_section": "The binary-encounter-Bethe (BEB) model of Kim and Rudd (Phys. Rev. A 50, 3954), a formula with no fitted constant, on the binding and kinetic energies of Hartree–Fock orbitals from PySCF 2.15.1. Those are in def2-TZVP. The level with the largest share (94%) of the orbital that ωB97X-D3(BJ)'s ion lacks is moved to ωB97M-V's vertical ionisation energy, as is any that lies above that, and the others keep Hartree–Fock's energies, which are often too deep. The rates depend strongly on those levels, so they're rougher than the peak. It's the total over all the ions that a collision gives, but leaves out excitation followed by autoionisation. Orbitals of like energies are listed together. Atoms beyond Ne have that basis uncontracted, and SBKJC core potentials, after Huo and Kim (Chem. Phys. Lett. 319, 576). Ionisation from those cores is left out.", "on_G₀W₀'s_levels": "The same sum, on ωB97X-D3(BJ)'s orbitals in that basis, with their binding energies from PySCF's G₀W₀ (density-fitted, by analytic continuation), and with no level moved. Each estimates a band of the photoelectron spectrum, without spin–orbit coupling, though beyond about 20 eV a real band often breaks up into satellites. Levels that DFT puts deeper than 40 eV only keep DFT's energies, and are marked so. A level's make-up is Löwdin's, in the free atoms' orbitals.", "dipole_and_polarisability": "ωB97M-V without its VV10 term, in PySCF, with all electrons in x2c-TZVPPall and diffuse functions. The polarisability is the electronic part alone, from the dipole in small static fields."}, "checks_against_measurements": ["On 13 measured peak cross sections of main-group molecules (etchants, CO2 and halides of Si, Ga, Ge and Sn), BEB on Hartree–Fock's levels is off by a mean of 1.54 Å² (20.6%), and it misses the limits that were set beforehand (20% in values, 50% in their differences, and 85% of those with the right sign). Its mean signed error is -9.8%, and its largest is 3.71 Å². Its differences between related molecules are 38% off, and 10 of the 11 that are clearly not zero have the right sign. On those 13, BEB on G₀W₀'s levels is off by 22.7%, and misses the limits too. On 7 more (alcohols, oxides of nitrogen and C2H2), which are too few to judge, the two are off by 12.5% and 20.6%, or 16.1% and 19.5% with a rough value for SiMe4.", "The rates, and the cross sections away from the peak, aren't checked.", "On 240 measured photoelectron bands up to 20 eV, of 50 small closed-shell molecules with no metal (matched in order), G₀W₀ is off by a mean of 0.24 eV (1.6%) and at most 1.0 eV, which passes the limit of 3% that was set beforehand. On 58 measured first bands of closed shells, many with heavy atoms, G₀W₀ is off by a mean of 0.15 eV (1.3%) and at most 0.5 eV, which passes the limit of 3% that was set beforehand. Radicals' aren't checked.", "On 16 measured polarisabilities (of hydrides, halides, three metallocenes and OsO4), ωB97M-V is off by a mean of 0.31 Å³ (3.6%), which passes the limit of 6% that was set beforehand, as do its trends. It had no case like this one, so this counts as unchecked."], "vertical_ionisation_energy_eV": {"ωB97M-V": 8.25, "PBE0-D3(BJ)": 8.16, "r²SCAN-D4": 8.07, "B2GP-PLYP-D3(BJ)": 8.2, "CCSD(T)": 8.29}, "Hartree–Fock_orbitals_[binding_eV,kinetic_eV,electrons]": [[8.2, 16.9, 2, "moved to the ionisation energy"], [11.5, 24.0, 4], [13.0, 22.7, 2], [13.2, 20.3, 2], [13.5, 23.1, 2], [16.2, 29.0, 2], [17.5, 28.4, 2], [20.4, 24.9, 2], [23.1, 22.8, 2], [28.6, 37.4, 2], [29.8, 16.0, 2], [306.3, 435.9, 4]], "BEB_cross_section_Å²": {"10 eV": 0.534, "12 eV": 1.22, "15 eV": 2.97, "20 eV": 5.92, "30 eV": 9.77, "50 eV": 12.5, "70 eV": 12.8, "100 eV": 12.1, "200 eV": 9.13, "500 eV": 5.17, "1000 eV": 3.08}, "its_peak": {"eV": 64, "Å²": 12.8}, "BEB_rate_coefficient_for_Maxwellian_electrons_m³_per_s": {"kT = 2 eV": {"value": 6.8e-16, "with_the_methods'_highest_and_lowest_ionisation_energies": [6.7e-16, 7.5e-16]}, "kT = 3 eV": {"value": 4.3e-15, "with_the_methods'_highest_and_lowest_ionisation_energies": [4.2e-15, 4.6e-15]}, "kT = 5 eV": {"value": 2.3e-14, "with_the_methods'_highest_and_lowest_ionisation_energies": [2.3e-14, 2.4e-14]}, "kT = 10 eV": {"value": 1e-13, "with_the_methods'_highest_and_lowest_ionisation_energies": [1e-13, 1.1e-13]}}, "on_G₀W₀'s_levels": {"G₀W₀_levels_[binding_eV,kinetic_eV,electrons,make-up]": [[8.1, 17.6, 2, "74% Te 5p"], [11.0, 24.5, 2, "36% Cl 3p, 25% Te 5p"], [11.1, 26.5, 2, "71% C 2p, 24% Cl 3p"], [12.3, 23.6, 2, "59% Cl 3p"], [12.4, 19.9, 2, "66% Cl 3p"], [13.0, 23.0, 2, "53% Cl 3p"], [14.9, 29.8, 2, "54% C 2p, 21% H 1s"], [16.0, 27.6, 2, "62% C 2p, 24% H 1s"], [18.5, 28.6, 2, "28% C 2p, 24% H 1s"], [20.5, 20.8, 2, "42% Te 5s, 22% C 2p"], [24.6, 38.2, 2, "59% C 2s"], [25.4, 14.9, 2, "71% Cl 3s"], [280.1, 435.4, 4, "99% C 1s", "DFT's"]], "BEB_cross_section_Å²": {"10 eV": 0.575, "12 eV": 1.37, "15 eV": 3.44, "20 eV": 6.74, "30 eV": 11.0, "50 eV": 13.9, "70 eV": 14.1, "100 eV": 13.2, "200 eV": 9.93, "500 eV": 5.59, "1000 eV": 3.33}, "its_peak": {"eV": 62, "Å²": 14.1}, "BEB_rate_coefficient_for_Maxwellian_electrons_m³_per_s": {"kT = 2 eV": 7.8e-16, "kT = 3 eV": 4.9e-15, "kT = 5 eV": 2.6e-14, "kT = 10 eV": 1.2e-13}, "agreement": "Its first level, at 8.14 eV, is 1% below ωB97M-V's vertical ionisation energy without its spin–orbit shift. Its peak is 10% above that on Hartree–Fock's levels, and its rate at kT = 3 eV is 14% above theirs."}, "in_ωB97M-V": {"dipole_moment_D": 1.98, "mean_polarisability_Å³": 11.9}, "atoms_in_ωB97X-D3(BJ)_Å": "Te 0.000 0.000 0.000; C -0.436 2.895 0.876; C -0.882 1.877 0.158; H -0.973 3.837 0.883; H 0.467 2.829 1.472; H -1.788 1.953 -0.438; Cl 1.818 0.443 1.370", "run_times": ["ωB97X-D3(BJ) relaxations of a neutral species, with its vibrations, and its single points in four functionals and with spin–orbit coupling, and its ions at that structure, its Hartree–Fock orbitals and its dipole in small fields, in PySCF (7 atoms): 489 s on 4 vCPUs (AMD EPYC).", "ωB97X-D3(BJ) single points of a neutral and its cation, with the neutral's Hartree–Fock orbitals and G0W0 levels, in PySCF (7 atoms): 48 s on 4 vCPUs (Intel Xeon)."]}